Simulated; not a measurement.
{"formula": "W7Mo", "space_group": "Im-3m", "property": "dilute substitutional solute", "of": {"solute": "Mn"}, "method": {"name": "r²SCAN supercell, relaxed in a fixed cell and corrected for its strain", "program": "dft", "known_error": "In pure non-magnetic metals, plain r²SCAN missed 22 measured heats of solution by 0.13 eV on average and up to 0.5, 32 changes of volume by 0.6 Å³ and up to 3.8, with transition metals' the worst, and 18 bindings with a vacancy by 0.07 eV and up to 0.2, and all three heats at saturation were 0.3 to 0.7 eV too high; no compound was checked."}, "notes": ["One atom of Mn took the place of one of W or Mo in a supercell of 64 atoms that repeats every 11.0 Å, and the atoms were relaxed in the fixed cell. Each of three unlike sites was calculated.", "No site between the atoms was calculated. Each relaxation kept its starting symmetry, so a lower form with less would have been missed. Zero-point motion and the entropy of vibrations are left out.", "An element's sites are numbered in the order in which the structure lists them.", "The values leave out spin–orbit coupling."], "structure": {"cell": {"a": 6.336}, "sites": [["W", "6b", 0, 0.5, 0.5], ["W", "8c", 0.25, 0.25, 0.25], ["Mo", "2a", 0, 0, 0]], "relaxed_in": "r²SCAN", "starting_structure": "an ordered model of a disordered alloy, made by putting other elements into a structure from the Materials Project or the Crystallography Open Database and relaxing it with the learned potential PET-OMat"}, "values": {"replaces": "W", "site": ["W", "8c", 0.25, 0.25, 0.25], "heat_of_solution_from_its_element_eV": 0.51, "chemical_potential_of_the_replaced_atom_for_that_heat_from_its_element_eV": 0.0, "heat_of_solution_at_saturation_eV": 0.51, "change_of_volume_Å3_per_solute_atom": -2.2, "solute_moment_μB": 3.3}, "ground_state": {"method": "r²SCAN", "program": "dft", "energy_above_hull_meV_per_atom": 8, "magnetic_order": "none"}, "notes_on_the_results": {"notes": ["Its heat of solution on W2 is 0.51 eV, counted from antiferromagnetic δ-Mn (space group Im-3m, lower in r²SCAN than its usual form). That is for the growth of the host that favours the solute most, with a chemical potential, counted from the element at 0 K, of 0.00 eV for W, in equilibrium with solid WMo from OQMD. It would be 0.53 eV on Mo and 0.59 eV on W1, in the growth that favours each. None of the compounds of Mn that were calculated would form first in that growth, so the heat at saturation is the same. The higher that is, the less dissolves.", "Relaxing moves the nearest atoms: 12 W by 0.01 Å inwards on average; 2 Mo by under 0.01 Å on average. By the cell's stress and the host's bulk modulus, each atom of Mn would shrink the crystal by 2.2 Å³, or 14% of a mean atom's volume. The Mn has a moment of 3.31 μB. A real solute's may fluctuate or be screened, which this calculation can't show, and its size and heat depend on it. The cell has a net moment of 3.03 μB, along the solute's.", "The remaining notes are on the crystal's structure and ground state.", "The crystal lies 8 meV per atom above another structure of this formula, one from Alexandria in space group R-3m."]}, "run_times": {"this_property": ["Choice of a supercell: 2 s on 16 vCPUs (AMD EPYC).", "r²SCAN single point, 3 runs (8 atoms, 12×12×12 k-mesh): 11 to 25 s each on 4 vCPUs, summing to 48 s.", "r²SCAN single point, 6 runs (64 atoms, spin-polarised): from 38 s (3×3×3 k-mesh) to 3.6 min (6×6×6 k-mesh) on 16 vCPUs (AMD EPYC), summing to 11 min.", "r²SCAN relaxation in a fixed cell, 9 runs (64 atoms, 3×3×3 k-mesh): from 26 s (4 steps) to 83 s (spin-polarised, 5 steps) on 16 vCPUs (AMD EPYC), summing to 7.2 min.", "Together these used 5.0 vCPU-hours.", "Its runs, timed or not, include those on the perfect crystal, but not any shared ones behind its elements' energies and its competing phases."]}}